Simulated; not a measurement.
{"formula": "CdTe0.257S0.743", "space_group": "F-43m", "property": "random alloy", "of": {"alloy": "CdTe1-xSx", "x": 0.743}, "method": {"name": "r²SCAN+rVV10 on a special quasirandom cell of 70 atoms, at 0 K and without the entropy of mixing; the gap is HSE06's without spin–orbit coupling, self-consistent on one k-point, plus what a dense mesh adds in the end members, and with degenerate band edges averaged", "program": "The DFT code, and icet 4.0 for the arrangement", "known_error": "In our tests on 14 alloys of tetrahedral semiconductors, the gap (with spin–orbit coupling, where that was calculated) was on average 0.2 eV narrower than the measured one (mostly at low temperature); outside the nitrides the bowing was on average 0.1 eV off, and usually too small; and six alloys' interaction parameters lay on average 0.03 eV from those fitted to phase diagrams, usually above."}, "notes": ["The distances are means over each shared site's 4 nearest atoms.", "The formation energy is relative to hcp Cd, orthorhombic S₈ and trigonal Te.", "Our list of phases has no other structure of this formula, so none was compared."], "caution": "Some of these results are doubtful; see the notes after them.", "values": {"band_gap_eV": 1.72, "band_gap_with_spin_orbit_eV": 1.59, "gap_type": "direct", "valence_top_at": "Γ", "conduction_bottom_at": "Γ", "bowing_at_this_x_eV": 1.46, "bowing_with_spin_orbit_eV": 1.76, "end_members_gaps_in_this_structure_eV": {"CdTe": 1.57, "CdS": 2.14}, "mixing_energy_meV_per_atom": 21.0, "interaction_parameter_eV_per_shared_site": 0.22, "formation_energy_eV_per_atom": -0.694, "density_g_per_cm3": 5.16, "volume_Å3_per_atom": 27.18, "volume_above_vegards_law_percent": -0.5, "mean_nearest_neighbour_distances_Å": {"Cd–Te": 2.79, "Cd–S": 2.55}}, "structure": {"cell": {"a": 6.013}, "sites": [["Cd", "4a", 0, 0, 0], [{"Te": 0.257, "S": 0.743}, "4c", 0.25, 0.25, 0.25]], "relaxed_in": "r²SCAN+rVV10", "starting_structure": "one between the relaxed CdTe and CdS, both begun in the structure of CdTe, which is a measured one from the Crystallography Open Database"}, "ground_state": {"method": "r²SCAN+rVV10", "program": "dft", "energy_above_hull_meV_per_atom": 23}, "notes_on_the_results": {"notes": ["The valence top is the mean of levels that lie up to 0.24 eV apart in this cell.", "The gap with spin–orbit coupling is HSE06's, less the 0.13 eV that the coupling takes from r²SCAN+rVV10's gap in this cell.", "The structure is the supercell's average, in CdTe's symmetry, and the atoms lie up to 0.39 Å from its sites. A learned potential took the relaxation's first steps, and DFT finished it."]}, "run_times": {"this_property": ["r²SCAN+rVV10 single point, 7 runs (2 atoms): from 2 s (9×9×9 k-mesh) to 13 s (5×5×5 k-mesh) on 4 vCPUs, summing to 44 s.", "r²SCAN+rVV10 relaxation, 2 runs (2 atoms): 12 s (5×5×5 k-mesh, 5 steps) and 13 s (6×6×6 k-mesh, 4 steps) on 4 vCPUs (Intel Xeon).", "r²SCAN+rVV10 relaxation (70 atoms, 2×2×2 k-mesh, 4 steps): 4.2 min on 16 vCPUs (AMD EPYC).", "r²SCAN+rVV10 single point with band energies, 6 runs (2 atoms): from 1 s (6×6×6 k-mesh, bands at 2 k-points) to 5 s (6×6×6 k-mesh, bands at 45 k-points) on 4 vCPUs, summing to 19 s.", "r²SCAN+rVV10 single point with band energies (70 atoms, 1 k-point, bands at 1 k-point): 39 s on 16 vCPUs (AMD EPYC).", "r²SCAN+rVV10+SOC single point with band energies, 4 runs (2 atoms): from 5 s (35 k-points, bands at 2 k-points) to 15 s (5×5×5 k-mesh, bands at 6 k-points) on 4 vCPUs, summing to 42 s.", "r²SCAN+rVV10+SOC single point with band energies (70 atoms, 1 k-point, bands at 1 k-point): 8.9 min on 16 vCPUs (AMD EPYC).", "The learned potential PET-MAD, first guess at the structure, which DFT may not use (2 atoms): 9 s on 4 vCPUs (Intel Xeon).", "The learned potential PET-MAD, relaxations of the shaken end members, with the choice of their supercell (70 atoms): 24 s on 4 vCPUs (Intel Xeon).", "HSE06 single point with band energies, 4 runs (2 atoms, bands at 2 k-points): from 6 s to 18 s (both of those: 35 k-points) on 16 vCPUs (AMD EPYC), summing to 44 s.", "icet and the learned potential PET-MAD, search for a special quasirandom structure, and its relaxation to start DFT from (70 atoms): 39 s on 4 vCPUs (Intel Xeon).", "HSE06 single point with unfolded bands (70 atoms, 1 k-point, bands at 1 k-point): 17 min on 16 vCPUs (Intel Xeon).", "Together these used 8.7 vCPU-hours.", "Of these, the runs added for a random alloy's supercell used 8.7 vCPU-hours.", "Its runs, timed or not, include those on its pure end members."]}}